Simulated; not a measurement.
{"formula": "LaIr3P", "space_group": "I4mm", "property": "optical response and colour of a metal", "method": {"name": "r²SCAN", "program": "dft", "known_error": "In our tests on 21 metals, its reflectance near 633 nm missed the measured one by 4 percentage points in the median, but by 19 to 28 in copper, TiN and AuAl₂, and in an earlier test by 38 in VN."}, "notes": ["The spectrum is that of independent particles, without local fields or spin–orbit coupling. The free electrons' damping isn't calculated, but taken as 0.1 eV. The transitions between bands are smeared by 0.1 eV, and their lifetimes, which would smooth peaks and dips, are left out.", "A reflectance is a flat surface's at normal incidence, and the colour is that of its mirror reflection in daylight. They and ε are means over polarisations. The film is free-standing and has that mean ε, and the sunlight is AM1.5G. The sphere is far smaller than the wavelength, and a value for a range is a mean over photon energy. The dip is the lowest clear local minimum from 390 to 750 nm, and its place is only rough.", "r²SCAN misplaces the f levels of La, so the transitions from or to them are unreliable.", "The lowest plasmon is taken as the first energy at which ε₁ rises through zero with an ε₂ under 2, or under 5 if that zero is sharp. The strongest peak of energy loss can lie far higher. Over 8 eV ε₁ often grazes zero, so the plasmon can be many eV wide, and another zero could have counted. Its energy hasn't been tested against measurement."], "values": {"unscreened_plasma_energy_of_free_electrons_eV": 3.36, "least_unscreened_plasma_energy_over_polarisations_eV": 2.41, "polarisation_of_plasmon_and_onset": "across c", "lowest_plasmon_eV": 15.34, "interband_onset_eV": null, "reflectance_percent": {"450 nm": 49, "550 nm": 53, "633 nm": 59, "650 nm": 60}, "permittivity_at_633_nm": {"ε1": -2.3, "ε2": 24}, "dip_in_reflectance": {"wavelength_nm": 390, "reflectance_percent": 47}, "interband_ε2": {"0.5 eV": 28, "0.75 eV": 35, "1 eV": 48, "1.25 eV": 47, "1.5 eV": 34, "2 eV": 23, "3 eV": 16, "5 eV": 8.1}, "plasmonic_quality_−ε1/ε2_at_633_nm": 0.1, "colour_CIELAB": {"L*": 78, "a*": 3, "b*": 4, "C*": 5}, "sunlight_absorbed_by_an_opaque_piece_percent": 42, "daylight_through_a_10_nm_film_percent": 22, "width_of_hyperbolic_range_eV": 0.0, "absorption_of_a_small_sphere_in_water_um2_per_um3": {"400 to 700 nm": 13, "700 to 1350 nm": 3.5}, "mean_interband_ε2_from_800_to_2500_nm": 41}, "structure": {"cell": {"a": 4.051, "c": 10.631}, "sites": [["La", "2a", 0, 0, 0], ["Ir", "2a", 0, 0, 0.4173], ["Ir", "4b", 0, 0.5, 0.2424], ["P", "2a", 0, 0, 0.6309]], "relaxed_in": "r²SCAN", "starting_structure": "a guess, made by putting other elements into another crystal's structure, and relaxing or resizing it with learned potentials"}, "ground_state": {"method": "r²SCAN", "program": "dft", "energy_above_hull_meV_per_atom": 33, "magnetic_order": "none"}, "notes_on_the_results": {"notes": ["The free electrons' plasma energy is 3.36 eV (3.8 across c and 2.4 along c). The plasmon is given for light polarised across c, where the crystal conducts best. That polarisation's ε₁ first rises through zero at 0.49 eV, but with an ε₂ of 43 that is too damped to count as a plasmon. The lowest zero that is sharp, or has little loss, is the plasmon at 15.34 eV.", "Up to 8 eV, the mean ε₂ of the transitions between bands has a local peak of 56 at 1.1 eV. For light polarised across c, the ε₂ of the transitions between bands is already over 1 at 0.3 eV, the lowest energy that is looked at, so no onset is given. A clear window, in which it stays under 1 just above the plasmon, is looked for only where the plasmon lies under 5 eV.", "At 633 nm, by axis, ε is −5.4 + 25i across c and 3.8 + 23i along c. Depending on the polarisation, it reflects 61% across c and 53% along c, a contrast of 8 points.", "The absorption of a small sphere of it in water has no strong, clear peak between 0.5 and 5 eV, but rises to 65 μm² per μm³ by 5 eV. The sphere's plasmon needs ε₁ near −3.5 and a small ε₂.", "From 5.94 eV to 7.38 eV, ε₁ is negative for one polarisation and positive for another, and that is the widest of several such stretches. But to count as hyperbolic it has to be larger in size than ε₂ in both, and no such range is 0.05 eV wide. Within that stretch it comes nearest at 6.48 eV, where ε is −1.5 + 6.6i across c and 2.2 + 7.0i along c."]}, "run_times": {"this_property": ["r²SCAN single point with independent-particle optics (5 atoms, 800 k-points, 400-point k-mesh for the optics, 88 bands, k·p interpolation between the k-points): 71 s on 4 vCPUs (AMD EPYC)."]}}